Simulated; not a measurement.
{"formula": "Cu2MnCl6", "space_group": "P2_1/c", "property": "magnetic ground state among collinear orders", "method": {"name": "r²SCAN+U (U = 1.7 eV on Mn)", "program": "dft", "known_error": "On oxides and halides with a U in our tests, it told rightly whether a magnet has a net moment or is an antiferromagnet in 158 of 184, missed measured ordered moments by 0.3 μB on average, and gave an order to 10 of 11 that really have none. Its competing phases and elements may have used any of our builds. Put on one zero, their energies agreed within 0.13 meV per atom in nine of ten, but about one magnetic run in fifty ended in another state."}, "notes": ["The moments are spins alone, and a site's is that within a sphere whose radius is about 0.4 of its atom's shortest bond.", "A label such as Cl1 counts that element's sites, in the structure's order.", "r²SCAN binds monovalent Cu in halides too weakly against divalent Cu and the metal, by 0.3 to 0.5 eV for each Cu atom in our tests against measurement. So it makes the real CuCl, CuBr and CuI unstable, and halides with less Cu too stable."], "caution": "Some of these results are doubtful; see the notes after them.", "structure": {"cell": {"a": 6.155, "b": 5.715, "c": 11.975, "beta": 113.7}, "sites": [["Cu", "4e", 0.3411, 0.0136, 0.8311], ["Mn", "2a", 0, 0, 0], ["Cl", "4e", 0.0475, 0.2425, 0.8431], ["Cl", "4e", 0.3152, 0.7662, -0.0215], ["Cl", "4e", 0.3643, 0.2325, 0.1808]], "relaxed_in": "r²SCAN+U (U = 1.7 eV on Mn)", "starting_structure": "a calculated one from the Alexandria database"}, "values": {"magnetic_order": "antiferromagnetic", "kind_of_order_is_decided_in_this_method": true, "net_moment_μB_per_formula_unit": 0.0, "site_moments_μB": {"Cu": [0.53, -0.53], "Mn": [4.41, -4.41], "Cl1": [0.1, -0.1], "Cl2": [0.11, -0.11]}, "list_of_orders": [{"order": "the ground state's order (spins opposed in none of the Cu–Mn pairs at 3.47 Å, none at 3.75 Å, all of the Cu–Cu pairs at 4.33 Å, all at 4.74 Å and all of the Mn–Mn pairs at 6.63 Å)", "energy_meV_per_magnetic_atom": -29}, {"order": "spins opposed in none of the Cu–Mn pairs at 3.47 Å, all at 3.75 Å, all of the Cu–Cu pairs at 4.33 Å, none at 4.74 Å and none of the Mn–Mn pairs at 6.63 Å", "energy_meV_per_magnetic_atom": -28}, {"order": "spins opposed in all of the Cu–Mn pairs at 3.47 Å, none at 3.75 Å, all of the Cu–Cu pairs at 4.33 Å, none at 4.74 Å and none of the Mn–Mn pairs at 6.63 Å", "energy_meV_per_magnetic_atom": -25}, {"order": "Cu opposed to Mn (spins opposed in all of the Cu–Mn pairs at 3.47 Å, all at 3.75 Å, none of the Cu–Cu pairs at 4.33 Å, none at 4.74 Å and none of the Mn–Mn pairs at 6.63 Å)", "energy_meV_per_magnetic_atom": -12.0}, {"order": "parallel spins", "energy_meV_per_magnetic_atom": 0}]}, "ground_state": {"method": "r²SCAN+U", "program": "dft", "energy_above_hull_meV_per_atom": 69}, "notes_on_the_results": {"notes": ["By their coarse meshes of k-points, the list's energies can be several meV off.", "The crystal's relaxation moved far from the starting structure.", "Spins are parallel out to 3.73 Å, and opposed in all of the Cu–Cu pairs at 4.34 Å and in all of the Cu–Mn pairs at 4.60 Å. The spins form alternating (010) layers, 2.9 Å apart.", "This is the lowest state found from 25 collinear starts. The list's distances and energies, per Cu or Mn atom, are from rougher runs with fewer k-points, on the structure relaxed from parallel spins. With the two compared states relaxed and with the full k-points, this state lies 32 meV per Cu or Mn atom below parallel spins. The list leaves out further states, from −22 up.", "The electrons with a U may settle in several states, and this is the lowest that a search found in this cell.", "The crystal has moments on Cu, which has no U, and in our tests on such compounds so narrow a gap in r²SCAN+U was typically a seventh of HSE06's."]}}